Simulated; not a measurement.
{"formula": "RbTlSiS3", "space_group": "C2/m", "property": "band gap", "method": {"name": "HSE06, without phonons or spin–orbit coupling, but for the values that name the coupling", "program": "dft", "known_error": "In our tests on 150 semiconductors to which it gave 1 to 4 eV, HSE06 missed the measured gap by 0.3 eV on average, and was up to about 1 eV too narrow in ionic ones."}, "notes": ["The change that spin–orbit coupling makes to the gap is from HSE06 made self-consistent with it.", "In our tests on 16 gaps under 4 eV, HSE06 with the coupling was 0.2 eV narrower than measured on average, and it can be 1 eV narrower in an ionic crystal.", "Coordinates of k are in the reciprocal axes of the conventional cell."], "structure": {"cell": {"a": 12.859, "b": 6.722, "c": 9.374, "beta": 124.88}, "sites": [["Rb", "4i", 0.2045, 0, 0.8216], ["Tl", "4i", 0.3998, 0, 0.6099], ["Si", "4i", 0.1134, 0, 0.1813], ["S", "4g", 0, 0.24, 0], ["S", "4i", 0.1102, 0, 0.4008], ["S", "4i", 0.2957, 0, 0.237]], "relaxed_in": "r²SCAN+rVV10", "starting_structure": "a calculated one from the Open Quantum Materials Database"}, "values": {"band_gap_eV": 3.13, "gap_type": "indirect", "valence_top_at": "zone-boundary point k = (0.5, 0.5, 0)", "conduction_bottom_at": "zone-boundary point k = (0, 0, 0.5)", "least_direct_gap_eV": 3.5, "least_direct_gap_at": "zone-boundary point k = (0.5, 0.5, 0)", "band_gap_with_spin_orbit_eV": 3.06, "least_direct_gap_with_spin_orbit_eV": 3.31}, "ground_state": {"method": "r²SCAN+rVV10", "program": "dft", "energy_above_hull_meV_per_atom": 0, "band_gap_eV": 2.68, "band_gap_with_spin_orbit_eV": 2.61, "magnetic_order": "none"}, "notes_on_the_results": {"notes": ["The remaining notes are on the crystal's structure and ground state.", "The crystal's relaxation began in space group P-1 with 12 atoms in the primitive cell, and ended within 0.03 Å of the higher symmetry of space group C2/m."]}, "run_times": {"this_property": ["HSE06 single point with band energies, 2 runs (12 atoms): 20 s (12 k-points, bands at 3 k-points) and 48 s (40 k-points, bands at 6 k-points) on 16 vCPUs (Intel Xeon).", "HSE06+SOC single point with band energies (12 atoms, 12 k-points, bands at 3 k-points): 1.7 min on 16 vCPUs (Intel Xeon).", "Together these used 46 vCPU-minutes."]}}